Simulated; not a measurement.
{"formula": "ZnF2", "space_group": "Pbcn", "property": "Bader charges", "method": {"name": "r²SCAN, with Bader's analysis of the density", "program": "our DFT code", "known_error": "In our tests on over 100 crystals, our DFT code's and VASP's mean charges of an element differed by 0.01 e in the median, and by about 0.3 e at most, in perchlorates, where our DFT code's match a calculation with all the electrons."}, "notes": ["A Bader charge is not an oxidation state: in a salt it's usually smaller, and in an alloy it also counts how the atoms share the space.", "Our own script averages the atoms' charges, and gives any maximum of the density on a bond between two like atoms of a non-metal or metalloid to those atoms.", "The remaining notes are on the crystal's structure and ground state.", "The gap of a halide in r²SCAN is typically 25 to 35% too narrow, by our tests."], "values": {"mean_charges_e": {"Zn": 1.53, "F": -0.77}, "mean_basin_volumes_Å3": {"Zn": 8.6, "F": 12.7}}, "structure": {"cell": {"a": 4.675, "b": 5.659, "c": 5.138}, "sites": [["Zn", "4c", 0, 0.162, 0.25], ["F", "8d", 0.2315, 0.1121, 0.5804]], "relaxed_in": "r²SCAN", "starting_structure": "a calculated one from the Materials Project"}, "ground_state": {"method": "r²SCAN", "program": "our DFT code", "energy_above_hull_meV_per_atom": 0, "magnetic_order": "none"}, "run_times": {"this_property": ["Our DFT code, r²SCAN single point with Bader charges (12 atoms, 300 k-points): 8 s on 4 vCPUs (AMD EPYC)."]}}